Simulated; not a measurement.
{"formula": "Sc4Mg3In", "space_group": "R-3m", "property": "orbital make-up of the electronic states", "method": {"name": "r²SCAN, with Löwdin's projections of the states", "program": "our DFT code", "known_error": "In our tests on 61 crystals, our DFT code and VASP agreed within 0.05 eV on a centre and 1 point on a share nine times in ten, but another choice of orbitals often changes a share by 10 to 60% of itself, and typically moves a centre by 0.1 eV, or by 0.3 for an early metal's d and 0.7 for a metal's p."}, "notes": ["Our DFT code projects the states on free atoms' orbitals, made orthogonal by Löwdin's method, and our own script averages over energy, so counts and shares are approximate.", "A shell's centre is the mean energy of the middle 80% of its filled states, over all its element's atoms, and its marks are the means around their 10% and 90% points. Its count includes its share of the bonds, so a formally empty shell has one too.", "Energies are from the Fermi level, and states are counted down to −17 eV. A shell may have gaps between its marks, so its centre is a mean and needn't be a level. Weight in a distant band can pull a mark far out, and the centre too.", "Densities of states are of both spins, and are converged to about 5%, except beside narrow peaks and in dips. Those at the Fermi level are averaged over about 0.1 eV, so beside a steep edge they take in its tail.", "The rest of the states lies in shells that aren't named, such as most elements' outer s, or in no orbital, as between the atoms. Most metals' empty p shells aren't projected on, so their neighbours' counts and shares take in part of that weight.", "The d shell of Sc is wide enough to take in part of the neighbours' states, so its weight in the filled states and at the Fermi level can be too high.", "These states are calculated without spin–orbit coupling, which would split In 5p."], "structure": {"cell": {"a": 5.05, "c": 24.795}, "sites": [["Sc", "6c", 0, 0, 0.1252], ["Sc", "6c", 0, 0, 0.3755], ["Mg", "3a", 0, 0, 0], ["Mg", "6c", 0, 0, 0.2525], ["In", "3b", 0, 0, 0.5]], "relaxed_in": "r²SCAN", "starting_structure": "a calculated one from the Alexandria database"}, "values": {"filled_shells": {"Sc 3d": {"electrons_per_atom": 2.0, "centre_eV": -1.05, "lower_mark_eV": -3.0, "upper_mark_eV": -0.1}, "In 5s": {"electrons_per_atom": 1.3, "centre_eV": -5.88, "lower_mark_eV": -7.0, "upper_mark_eV": -3.3}, "In 5p": {"electrons_per_atom": 3.2, "centre_eV": -2.11, "lower_mark_eV": -4.0, "upper_mark_eV": -0.8}}, "states_at_the_fermi_level_per_eV_per_atom": 0.96, "mean_states_per_eV_per_atom_in_ranges_from_the_fermi_level": {"−1.5 to 0 eV": 0.79, "−0.3 to 0 eV": 0.92, "0 to 0.3 eV": 0.79, "0 to 1.5 eV": 0.98}, "shares_at_the_fermi_level_percent": {"Sc 3d": 83, "In 5p": 2, "the rest": 15}, "states_at_the_fermi_level_per_eV_per_atom_of_its_element": {"Sc 3d": 1.59, "In 5s": 0.004, "In 5p": 0.18}}, "ground_state": {"method": "r²SCAN", "program": "our DFT code", "energy_above_hull_meV_per_atom": 9, "magnetic_order": "none"}, "notes_on_the_results": {"notes": ["Within 1.5 eV of the Fermi level the density of states, per eV and atom and averaged over about 0.1 eV, is highest (1.97) at the upper end of that range. Within 1.5 eV of the Fermi level it is lowest (0.55) at −0.85 eV."]}, "run_times": {"this_property": ["Our DFT code, r²SCAN single point with density of states (8 atoms, 8×8×8 k-mesh, 15×15×15 k-mesh for the density of states): 18 s on 16 vCPUs (AMD EPYC)."]}}